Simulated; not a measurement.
{"formula": "Rb2Cd(SeO3)2", "space_group": "R-3m", "property": "point defect", "of": {"defect": "interstitial O"}, "method": {"name": "HSE06 supercell at one k-point, with the atoms held where r²SCAN left them after a search in PBEsol, and corrected for its size", "program": "VASP 6.6.1, with our DFT code for the band gap and the permittivities, and pydefect 0.10.1 for the correction", "known_error": "This sort of defect wasn't checked systematically, but donors' levels deeper than 0.1 eV were 0.3 eV from measured ones on average, and anion vacancies' 0.5 eV; it binds localised holes less deeply than our study in r²SCAN, by up to 2 eV in the widest gaps."}, "notes": ["Charges from 0 to −2 were calculated, in a supercell of 66 atoms whose images lie 11.0 Å apart. There, at one mean-value k-point, away from Γ, VASP relaxed nine defect structures with PBEsol, and then, with r²SCAN, the best at each charge that the defect held. A relaxation stops, often at its first step in the second functional, once it is predicted to gain under 4 meV more in the first or 8 meV in the second, and that gain is counted. One that runs out of steps may have up to 50 meV left. The size correction (after Kumagai and Oba) uses a static permittivity of 5.0 to 9.0 by axis.", "Only its likeliest places were calculated, so a lower one may have been missed. Only the nearest neighbours are listed, so longer bonds may be left out.", "The remaining notes are on the crystal's structure and ground state.", "The gap in r²SCAN is typically 20 to 30% too narrow, by our tests."], "caution": "Some of these results are doubtful; see the notes after them.", "structure": {"cell": {"a": 5.756, "c": 19.718}, "sites": [["Rb", "6c", 0, 0, 0.1968], ["Cd", "3a", 0, 0, 0], ["Se", "6c", 0, 0, 0.3732], ["O", "18h", 0.1546, 0.8454, 0.5903]], "relaxed_in": "r²SCAN", "starting_structure": "a measured one from the Crystallography Open Database"}, "values": {"host_band_gap_eV": 5.45, "stable_charges": [0, -2], "further_charges_may_be_stable": true, "transition_levels": [{"charges": "0/-2", "above_valence_band_eV": 4.18, "below_conduction_band_eV": 1.27}]}, "ground_state": {"method": "r²SCAN", "program": "our DFT code", "energy_above_hull_meV_per_atom": 0, "magnetic_order": "none"}, "notes_on_the_results": {"notes": ["VASP then ran HSE06 on four of the defect's structures and on the perfect cell, with the atoms held. Those are the states that were stable in r²SCAN or might become so, and the hybrid hasn't tested any other charge. The valence-band top is the perfect cell's highest level, moved by r²SCAN's step from its k-point to the true top, and the gap of 5.4 eV is HSE06's by our DFT code.", "As the Fermi level rises through the gap, the defect's charge goes from 0 to −2. (0/−2) lies 4.18 eV above the valence-band top and 1.27 eV below the conduction-band bottom. It takes more than one electron at once (negative U), and there the charge −1 lies 0.27 eV higher. No positive state was found to be stable in the gap.", "Counting from the valence-band top, the study from r²SCAN's energies, in the same gap, has (0/−1) at 3.94 eV; (−1/−2) at 4.12 eV. That study's energy at a charge of −1 isn't plain r²SCAN's, whose self-interaction tends to spread a carrier. The trapped hole's energy is taken from its orbital, as calculated in the same structure without that carrier.", "At a charge of −2, it has 2 Se at 2.08 Å, 1 Cd at 2.16 Å and 2 Rb at 2.88 to 3.02 Å. At a charge of 0, it has 1 Se at 1.64 Å, and one O atom has moved 0.8 Å away from it.", "At a charge of −1, HSE06 leaves a force of 1.2 eV/Å, net of any in the perfect cell, on an atom of a localised state that misses being stable by 0.27 eV, so that state might gain up to some tenths of an eV by relaxing. With self-interaction taken out, the study in r²SCAN traps a hole 4.12 eV from the valence-band top, at a charge of −1. Methods can differ by half an eV or more on such a carrier, even on one structure.", "No run was made at a positive charge, since the search stops where PBEsol shows no level of the defect's own for more holes, so such a state isn't ruled out.", "HSE06 often makes so wide a gap too narrow, by a few tenths of an eV or, in the widest, by over 2 eV, so levels may lie further from one edge or both than is given, and one just inside the true gap may be missed."]}, "run_times": {"this_property": ["Our DFT code, r²SCAN single point (11 atoms, 4×4×4 k-mesh): 9 s on 4 vCPUs (Intel Xeon).", "Our DFT code, HSE06 single point with band energies (11 atoms, 36 k-points, bands at 3 k-points): 24 s on 16 vCPUs (Intel Xeon).", "Our DFT code, r²SCAN single point with band energies (11 atoms, 108 k-points, bands at 4 k-points): 11 s on 4 vCPUs (Intel Xeon).", "Our DFT code, r²SCAN DFPT Γ-point phonons, permittivity and Born charges with their ground state (11 atoms, 4×4×4 k-mesh, further k-points of its own for the field's response): 36 s on 16 vCPUs (Intel Xeon).", "pydefect, finite-size charge corrections, 18 runs: 2 to 4 s each on 4 vCPUs, summing to 51 s.", "Its runs, timed or not, include those on the perfect crystal, and the semilocal search for the defect's structures."]}}